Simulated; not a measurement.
{"formula": "Ni4PdAu", "space_group": "F-43m", "property": "magnetic moments under pressure", "method": {"name": "r²SCAN, from cells of slightly less and more volume with the shape and atoms relaxed, at 0 K", "program": "dft", "known_error": "In our tests of r²SCAN on three strongly magnetic metals, the net moment's fall with pressure was within 12% of the measured one in two of them, but three times too small in YFe₂, and in 29 crystals whose d ln m/d ln V was 1 or more, another meta-GGA found no magnetic order in half, and typically differed by a factor of two in the rest."}, "notes": ["The values leave out spin–orbit coupling.", "The remaining notes are on the crystal's structure and ground state.", "r²SCAN can give a metal moments that are too large, or that the real one lacks, and can choose the wrong order."], "structure": {"cell": {"a": 6.675}, "sites": [["Ni", "16e", 0.6253, 0.6253, 0.6253], ["Pd", "4a", 0, 0, 0], ["Au", "4c", 0.25, 0.25, 0.25]], "relaxed_in": "r²SCAN", "starting_structure": "a calculated one from the Alexandria database"}, "values": {"log_moment_slope_with_log_volume": 1.23, "hydrostatic_bulk_modulus_GPa": 193}, "ground_state": {"method": "r²SCAN", "program": "dft", "energy_above_hull_meV_per_atom": 126, "magnetic_order": "ferromagnetic"}, "notes_on_the_results": {"notes": ["With 2% less and more volume (steps of 0.02 in ln V), and the shape and atoms relaxed, in the same magnetic order, the pressure changes by +4.05 and −3.65 GPa, which is a bulk modulus of 193 GPa.", "The integral of the spin density's size, which is 0.50 μB per atom, changes by −2.50% when squeezed and by +2.41% when stretched, so d ln m/d ln V is 1.23. The net moment changes by −0.062 and +0.059 μB per formula unit."]}, "run_times": {"this_property": ["r²SCAN relaxation in a fixed cell, 3 runs (6 atoms, 11×11×11 k-mesh, spin-polarised): from 9 s (2 steps) to 14 s (3 steps) on 16 vCPUs, summing to 37 s."]}}